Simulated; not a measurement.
{"property": "energy of a planar fault", "host": "CdTe", "host_structure": "zinc-blende", "fault": "intrinsic stacking fault on (1 1 1)", "condition": "2×10²⁰ free holes per cm³", "series": ["The intrinsic stacking fault on (1 1 1) in zinc-blende CdTe, by free carriers"], "definition": "The energy is the excess over the perfect crystal, for each unit of the fault's area. The carriers have a uniform background of opposite charge in place of dopants, in the neutral crystal's lattice. The smearing weakens their binding, and a deep level can draw only on the carriers of this short cell.", "method": "r²SCAN, with plane waves and PAW, in a periodic cell of 28 atoms with no vacuum, and one fault in its 53 Å. The stacking defines the structure, so none was searched for. The atoms and the cell relaxed along the normal, keeping the threefold symmetry. The plane waves faded out smoothly about a cutoff of 390 eV, with Gaussian smearing of 0.1 eV, and energies are taken to zero width. It was relaxed on 11×11×1 k-points, and its energy is on 22×22×2. The DFT code's search for lower electronic states ran on each final structure, and included magnetic ones. HSE06, PBEsol and LDA repeated it as single points on r²SCAN's structures, at 300, 300 and 300 eV. The structures were scaled by 0.990 for PBEsol and 0.977 for LDA, which brings the pure host to that functional's own volume. HSE06 took the coarser mesh, and its energies add r²SCAN's change from that to the finer one. There is no spin–orbit coupling, and no vibration or temperature. Neighbours are listed out to 3.46 Å, or to 1.22 times the nearest one's distance if that is more.", "known_errors": "Against measured intrinsic, I2 and single Shockley faults in 20 semiconductors, the median error was 10% (6 mJ/m²) in r²SCAN, 11% in HSE06, 18% in PBEsol and 29% in LDA. r²SCAN missed by a factor of 1.7 to 4.6 in ZnO, where it was low, and in GaN, InN, BeO, ZnS and ZnSe, where it was high. Other stackings' energies weren't checked. Cells half as long again moved 14 faults' energies by 1.2 mJ/m² (0.5%) on average, and at most by 9 (2.5%). The effect of strain or of carriers hasn't been checked against measurements.", "fault_energy_mJ_per_m2": {"r2SCAN": 9.4, "HSE06": 9.1, "PBEsol": 12.0, "LDA": 14.7}, "agreement": "The methods agree on the sign. They span 5.6, or 50% of their mean size.", "at_the_fault_r2SCAN": {"energy_for_each_cell_of_the_plane_meV": 11.0, "area_of_that_cell_ang2": 18.62, "on_the_coarser_mesh_mJ_per_m2": 9.1, "expansion_along_the_normal_ang": 0.025, "layers_by_cubic_or_hexagonal_stacking": "cccccchhcccccc", "nearest_inequivalent_atoms": [{"element": "Te", "height_ang": -4.27, "stacking": "cubic", "neighbours_ang": "4 Cd at 2.841", "bader_charge_e": -0.61}, {"element": "Cd", "height_ang": -3.32, "stacking": "hexagonal", "neighbours_ang": "4 Te at 2.842", "bader_charge_e": 0.62}, {"element": "Te", "height_ang": -0.48, "stacking": "hexagonal", "neighbours_ang": "4 Cd at 2.842", "bader_charge_e": -0.61}, {"element": "Cd", "height_ang": 0.48, "stacking": "hexagonal", "neighbours_ang": "4 Te at 2.842", "bader_charge_e": 0.63}, {"element": "Te", "height_ang": 3.32, "stacking": "hexagonal", "neighbours_ang": "4 Cd at 2.841", "bader_charge_e": -0.61}, {"element": "Cd", "height_ang": 4.27, "stacking": "cubic", "neighbours_ang": "4 Te at 2.840", "bader_charge_e": 0.62}]}, "perfect_crystal_r2SCAN": {"space_group": "F-43m (216)", "unstrained_cell_to_which_the_indices_refer": {"a_ang": 6.558, "b_ang": 6.558, "c_ang": 6.558, "alpha": 90.0, "beta": 90.0, "gamma": 90.0}, "bulk_modulus_at_fixed_shape_and_sites_GPa": 40, "unstrained_gap_eV": 1.17, "atoms": [{"element": "Te", "neighbours_ang": "4 Cd at 2.839", "bader_charge_e": -0.61}, {"element": "Cd", "neighbours_ang": "4 Te at 2.839", "bader_charge_e": 0.62}]}, "structure_r2SCAN": {"space_group": "P3m1 (156)", "cell_ang": [[4.637, 0.0, 0.0], [2.318, 4.016, 0.0], [0.0, 0.0, 53.029]], "atoms_ang": ["Cd 0.000 0.000 -0.013", "Te 0.000 0.000 2.827", "Cd 4.637 2.677 3.774", "Te 4.637 2.677 6.613", "Cd 2.318 1.339 7.560", "Te 2.318 1.339 10.399", "Cd 0.000 0.000 11.347", "Te 0.000 0.000 14.186", "Cd 4.637 2.677 15.133", "Te 4.637 2.677 17.972", "Cd 2.318 1.339 18.919", "Te 2.318 1.339 21.758", "Cd 0.000 0.000 22.710", "Te 0.000 0.000 25.554", "Cd 2.318 1.339 26.507", "Te 2.318 1.339 29.350", "Cd 0.000 0.000 30.299", "Te 0.000 0.000 33.137", "Cd 4.637 2.677 34.085", "Te 4.637 2.677 36.924", "Cd 2.318 1.339 37.871", "Te 2.318 1.339 40.710", "Cd 0.000 0.000 41.657", "Te 0.000 0.000 44.497", "Cd 4.637 2.677 45.444", "Te 4.637 2.677 48.283", "Cd 2.318 1.339 49.230", "Te 2.318 1.339 52.069"]}, "run_times": ["r²SCAN relaxation of the perfect crystal, in the DFT code (2 atoms): 9 s on 8 vCPUs (AMD EPYC).", "r²SCAN relaxation of a fault, with single points of it and of the perfect crystal, in the DFT code (28 atoms): 450 s on 16 vCPUs (AMD EPYC).", "HSE06 single points on r²SCAN's structures, in the DFT code (28 atoms): 1,377 s on 16 vCPUs (AMD EPYC).", "PBEsol search for the perfect crystal's volume, in the DFT code (2 atoms): 4 s on 8 vCPUs (AMD EPYC).", "PBEsol single points on r²SCAN's structures, in the DFT code (28 atoms): 333 s on 16 vCPUs (Intel Xeon).", "LDA search for the perfect crystal's volume, in the DFT code (2 atoms): 3 s on 8 vCPUs (AMD EPYC).", "LDA single points on r²SCAN's structures, in the DFT code (28 atoms): 599 s on 16 vCPUs (Intel Xeon)."]}